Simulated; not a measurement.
{"formula": "RuAgAs", "space_group": "P4/nmm", "property": "electric field gradients and quadrupole couplings", "method": {"name": "r²SCAN", "program": "dft", "known_error": "In our tests on 74 crystals, 83 quadrupole couplings of various elements lay typically 10% from the measured ones, and within 25% four times in five, though small ones can be far off."}, "notes": ["The gradients are for atoms at rest. Vzz is the tensor's principal value of largest size. A coupling is the size of eQVzz/h, for the isotope's tabulated quadrupole moment Q (Stone, IAEA, INDC(NDS)-0833, 2021)."], "caution": "Some of these results are doubtful; see the notes after them.", "values": {"sites": {"Ru": {"Vzz_1e21_V_per_m2": 1.84, "asymmetry": 0.0, "isotope": "101Ru", "quadrupole_coupling_size_MHz": 20.5, "highest_NQR_line_MHz": 6.14}, "Ag": {"Vzz_1e21_V_per_m2": -9.68, "asymmetry": 0.0}, "As": {"Vzz_1e21_V_per_m2": -5.97, "asymmetry": 0.0, "Vzz_axis": "along c (towards a neighbouring Ag)", "isotope": "75As", "quadrupole_coupling_size_MHz": 44.9, "highest_NQR_line_MHz": 22.5}}}, "structure": {"origin_choice": 2, "cell": {"a": 4.095, "c": 6.064}, "sites": [["Ru", "2a", 0.75, 0.25, 0], ["Ag", "2c", 0.25, 0.25, 0.3543], ["As", "2c", 0.25, 0.25, 0.7799]], "relaxed_in": "r²SCAN", "starting_structure": "a calculated one from the Alexandria database"}, "ground_state": {"method": "r²SCAN", "program": "dft", "energy_above_hull_meV_per_atom": 83, "magnetic_order": "none"}, "notes_on_the_results": {"notes": ["By Löwdin's projections, As's p orbital along the axis of Vzz holds 1.29 electrons, and the two across it 1.17 each on average. These counts move charge from anions to cations, so they compare only between sites with like neighbours, and to about 0.03 electron. In our tests an imbalance of under 0.2 electron followed the gradient poorly.", "At Ru and Ag, a coarser mesh of k-points may change the gradient by up to a quarter, or by 0.04 × 10²¹ V/m² where it is small."]}, "run_times": {"this_property": ["r²SCAN single point with electric field gradients (6 atoms, 3,872 k-points): 10 s on 16 vCPUs (AMD EPYC).", "r²SCAN single point with electric field gradients (6 atoms, 1,792 k-points): 22 s on 4 vCPUs (Intel Xeon).", "r²SCAN single point (6 atoms, 864 k-points): 12 s on 4 vCPUs (AMD EPYC).", "Together these used 4.9 vCPU-minutes."]}}